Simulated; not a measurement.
{"material": "Ir₂P on GaN(10-10)", "family": "contacts to nitride semiconductors", "design": {"semiconductor": "GaN", "face": "(10-10)", "contact": "Ir2P"}, "name": "Ir₂P on GaN(10-10)", "semiconductor": "GaN", "semiconductor_face": "(10-10)", "contact": "Ir2P", "contact_structure": "relaxed from COD 1539075", "contact_space_group": "Fm-3m", "spin": "none, so any magnetic order is left out", "terminating_element": null, "segregated_element": null, "method": "Periodic cells of alternating semiconductor and contact, each with two interfaces and its own orientation of the contact, which takes the strain. The learned potential PET-MAD chose each cell's endings and arrangement. Our DFT code then relaxed all but the semiconductor's middle in r²SCAN (PAW, 480 eV). A barrier joins r²SCAN's Fermi level to the bulk's HSE06 band edges through the electrostatic potential in that middle, with spin–orbit coupling in the valence edge. It and the interface energy are means of the cell's two interfaces. The interface energy is against the bulk semiconductor and the strained contact, whose strain energy is the learned potential's, at the chemical potentials given, which are in the middle of any range that is left free, and against the pure element for any added atoms. That with no reservoir has each cell at the potentials that favour it least, of those that the two crystals allow. A relaxation has settled once its forces are under 0.12 eV/Å and the next step promises under 0.03 eV, or once they are under 0.35 eV/Å and two steps have gained under 0.03 eV.", "check_against_measurements": {"summary": "This method failed its comparison with measurements on such contacts. Against published electron barriers of 13 contacts on GaN and AlN, it was 1.16 eV off (root mean square), though studies of n-type and p-type layers differ by more than that among themselves. Within one study, the difference between two contacts was 1.00 eV off, which is worse than the 0.42 eV of predicting none. AlGaN₂, BN, most compounds and interface energies are unchecked. That comparison came before the search was made to favour stoichiometric faces, and a rerun of most of its cases was still worse than predicting none. The calculated gaps of GaN and AlN are 3.15 and 5.61 eV, against a measured 3.43 (Liu et al., MRS Proceedings) and 6.02 (Physical Review B 82, 075208, 2010). So these values are this method's, and aren't known to be a real contact's.", "properties": {}}, "notes": ["with one cell, the barrier is that of the arrangement found, and another search could give a different one", "every interface is clean and at 0 K; the search lets the outer 3 to 4 Å of each crystal mix, which for a reactive metal can take up most or all of the contact, as that may be only 11 Å thick", "the search is short and can miss the lowest arrangement, and the barriers have no image lowering or band bending", "the k-mesh is shifted to leave out the zone's centre, so states at a band's very edge aren't sampled; a negative barrier means that the Fermi level lies in the band, and its size is rough", "VASP supplied the band edges' small steps from the k-mesh to the true extrema, and the spin–orbit shift", "in choosing the cells, any more or less N than a stoichiometric face has was priced at whichever end of the semiconductor's range of chemical potentials favours it least"], "electron_barrier_eV": 0.67, "hole_barrier_eV": 2.49, "hse06_band_gap_eV": 3.15, "interface_energy_J_per_m2": 1.29, "interface_energy_with_no_reservoir_J_per_m2": 1.76, "values_are": "means over the cells", "cells_without_a_result": 0, "barrier_standard_error_eV": 0.27, "barrier_standard_error_is": "from the 0.27 eV by which such a contact's cells usually scatter", "chemical_potentials_against_the_elements_eV": {"Ga": -0.65, "N": -0.65, "Ir": -0.36, "P": -0.71}, "cells": [{"contact_face": "(111)", "contact_strains_percent": [5.9, -6.1], "area_angstrom2": 66.2, "formula": "Ga64Ir41N64P26", "electron_barrier_eV": 0.67, "hole_barrier_eV": 2.49, "interface_energy_J_per_m2": 1.29, "rough_electron_barriers_at_the_semiconductors_upper_and_lower_faces_from_the_field_in_its_middle_eV": [0.43, 0.9], "k_mesh": [4, 4, 1], "largest_force_eV_per_angstrom": 0.086, "relaxation_settled": true, "thickest_mixed_layer_angstrom": 0.0, "contact_atoms": 67, "contact_atoms_over_3.6_angstrom_from_the_semiconductors": 45, "structure_from_the_learned_potential": {"lattice_angstrom": [[-6.377, 0.0, 0.0], [-3.188, -10.388, 0.0], [2.304, 4.544, 37.191]], "species": ["P", "P", "P", "P", "P", "Ir", "Ir", "Ir", "Ir", "Ir", "Ir", "Ir", "Ir", "Ir", "Ir", "P", "P", "Ir", "P", "P", "P", "N", "N", "Ga", "N", "Ga", "Ga", "Ga", "N", "Ga", "N", "Ga", "Ga", "N", "N", "N", "Ga", "N", "N", "Ga", "N", "Ga", "Ga", "Ga", "N", "N", "N", "N", "N", "Ga", "Ga", "Ga", "Ga", "Ga", "N", "Ga", "N", "Ga", "N", "Ga", "N", "Ga", "N", "Ga", "N", "Ga", "N", "Ga", "N", "Ga", "N", "Ga", "N", "Ga", "N", "Ga", "N", "Ga", "N", "Ga", "N", "Ga", "N", "Ga", "N", "Ga", "N", "Ga", "N", "Ga", "N", "Ga", "N", "Ga", "N", "Ga", "N", "Ga", "N", "Ga", "N", "Ga", "N", "Ga", "N", "Ga", "N", "Ga", "N", "Ga", "N", "Ga", "N", "Ga", "N", "Ga", "N", "Ga", "Ga", "Ga", "Ga", "N", "N", "N", "N", "N", "Ga", "Ga", "Ga", "N", "Ga", "N", "N", "Ga", "N", "N", "Ga", "N", "Ga", "N", "Ga", "N", "N", "Ga", "Ga", "Ga", "Ga", "N", "N", "P", "P", "P", "P", "P", "P", "Ir", "Ir", "Ir", "Ir", "Ir", "Ir", "Ir", "Ir", "Ir", "Ir", "P", "P", "P", "P", "P", "Ir", "Ir", "Ir", "Ir", "Ir", "Ir", "Ir", "Ir", "Ir", "Ir", "P", "P", "P", "P", "P", "Ir", "Ir", "Ir", "Ir", "Ir", "Ir", "Ir", "Ir", "Ir", "Ir"], "cartesian_positions_angstrom": [[-3.184, -3.949, -15.368], [-6.372, -6.104, -15.384], [-3.13, -8.107, -15.394], [-6.257, -10.239, -15.364], [-6.388, -1.888, -15.31], [-8.38, -10.145, -14.7], [-2.093, -6.114, -14.573], [-5.248, -8.186, -14.61], [-2.184, -1.882, -14.48], [-5.237, -3.87, -14.378], [-6.172, -6.117, -12.963], [-6.309, -1.515, -12.96], [-3.023, -8.339, -12.947], [-5.446, -10.094, -12.526], [-2.091, -4.499, -12.421], [-7.844, -10.155, -12.437], [-4.406, -4.592, -12.302], [-3.904, -2.389, -12.235], [-8.095, -6.815, -11.944], [-4.99, -7.844, -11.935], [-1.662, -2.272, -11.707], [-4.833, -7.257, -10.22], [-8.004, -7.035, -10.192], [-4.841, -10.331, -10.148], [-4.651, -1.99, -10.146], [-4.804, -5.229, -10.094], [-4.794, -0.064, -10.079], [-1.627, -5.009, -10.053], [-1.539, -1.972, -10.01], [-3.201, -7.822, -9.267], [-3.209, -9.763, -9.231], [-6.439, -7.803, -9.228], [-6.249, -2.609, -9.224], [-6.359, -4.56, -9.176], [-6.429, -9.735, -9.154], [-3.239, -4.574, -9.108], [-3.182, -2.621, -9.111], [-3.2, -7.174, -7.418], [-6.392, -7.15, -7.402], [-6.385, -0.009, -7.358], [-6.343, -1.965, -7.382], [-6.377, -5.198, -7.326], [-3.199, -0.001, -7.321], [-3.196, -5.222, -7.298], [-3.17, -1.951, -7.314], [-4.784, -9.751, -6.445], [-1.592, -4.558, -6.432], [-7.989, -9.748, -6.438], [-4.789, -4.561, -6.418], [-4.791, -7.801, -6.458], [-7.984, -7.798, -6.45], [-1.566, -2.599, -6.432], [-4.772, -2.601, -6.413], [-1.592, -5.195, -4.584], [-7.974, -7.151, -4.619], [-4.785, -5.2, -4.579], [-4.784, -7.155, -4.622], [-7.974, -10.385, -4.588], [-4.783, -1.952, -4.594], [-4.781, -10.387, -4.59], [-1.588, -1.955, -4.604], [-3.188, -7.789, -3.682], [-3.188, -9.746, -3.682], [-6.377, -7.789, -3.682], [-6.377, -9.746, -3.682], [-6.377, -2.595, -3.682], [-6.377, -4.552, -3.682], [-3.188, -2.595, -3.682], [-3.188, -4.552, -3.682], [-6.377, -5.192, -1.841], [-6.377, -7.148, -1.841], [-3.188, -5.192, -1.841], [-3.188, -7.148, -1.841], [-6.377, -10.386, -1.841], [-3.188, -1.955, -1.841], [-3.188, -10.386, -1.841], [-6.377, -1.955, -1.841], [-7.971, -7.789, -0.92], [-7.971, -9.746, -0.92], [-4.783, -7.789, -0.92], [-4.783, -9.746, -0.92], [-4.783, -2.595, -0.92], [-4.783, -4.552, -0.92], [-1.594, -2.595, -0.92], [-1.594, -4.552, -0.92], [-4.783, -5.192, 0.92], [-4.783, -7.148, 0.92], [-1.594, -5.192, 0.92], [-7.971, -7.148, 0.92], [-4.783, -10.386, 0.92], [-1.594, -1.955, 0.92], [-7.971, -10.386, 0.92], [-4.783, -1.955, 0.92], [-6.377, -7.789, 1.841], [-6.377, -9.746, 1.841], [-3.188, -7.789, 1.841], [-3.188, -9.746, 1.841], [-3.188, -2.595, 1.841], [-3.188, -4.552, 1.841], [-6.377, -2.595, 1.841], [-6.377, -4.552, 1.841], [-3.188, -5.192, 3.682], [-3.188, -7.148, 3.682], [-6.377, -5.192, 3.682], [-6.377, -7.148, 3.682], [-3.188, -10.386, 3.682], [-6.377, -1.955, 3.682], [-6.377, -10.386, 3.682], [-3.188, -1.955, 3.682], [-4.782, -7.785, 4.586], [-4.787, -9.742, 4.601], [-7.97, -7.787, 4.58], [-7.967, -9.742, 4.601], [-1.596, -2.595, 4.588], [-1.595, -4.55, 4.619], [-4.781, -2.6, 4.582], [-4.783, -4.556, 4.624], [-1.604, -0.001, 6.413], [-4.77, -0.007, 6.413], [-7.972, -5.192, 6.443], [-4.786, -5.197, 6.454], [-7.966, -7.145, 6.43], [-4.782, -1.961, 6.434], [-4.779, -7.149, 6.447], [-1.601, -1.957, 6.452], [-3.186, -9.732, 7.306], [-6.374, -2.622, 7.321], [-3.175, -7.78, 7.325], [-6.378, -7.791, 7.327], [-6.375, -9.75, 7.382], [-3.198, -2.598, 7.349], [-3.189, -4.551, 7.404], [-6.384, -4.568, 7.408], [-6.382, -0.052, 9.064], [-6.338, -1.985, 9.156], [-6.392, -7.149, 9.173], [-3.176, -0.017, 9.204], [-3.153, -7.131, 9.192], [-3.161, -5.18, 9.23], [-3.238, -1.959, 9.216], [-6.419, -5.199, 9.246], [-8.022, -9.79, 10.058], [-4.714, -9.754, 10.069], [-4.771, -7.748, 10.084], [-7.975, -7.766, 10.115], [-1.588, -2.375, 10.124], [-4.781, -2.652, 10.175], [-1.613, -4.423, 10.195], [-4.794, -4.67, 10.202], [-8.314, -10.209, 11.698], [-4.425, -9.909, 11.858], [-4.676, -5.265, 11.899], [-1.607, -4.148, 11.958], [-7.164, -7.618, 12.353], [-5.481, -1.922, 12.356], [-4.822, -7.594, 12.498], [-1.427, -1.777, 12.507], [-3.543, -3.614, 12.952], [-6.553, -9.771, 13.0], [-6.6, -5.532, 13.033], [-4.439, -1.514, 14.44], [-4.351, -9.848, 14.537], [-7.632, -7.701, 14.596], [-4.382, -5.708, 14.626], [-1.244, -3.544, 14.619], [-3.387, -7.77, 15.283], [-6.513, -1.485, 15.382], [-3.333, -3.593, 15.412], [-6.464, -9.848, 15.42], [-6.488, -5.634, 15.465], [-2.281, -1.495, 16.192], [-8.582, -9.823, 16.201], [-5.459, -7.752, 16.213], [-2.237, -5.65, 16.235], [-5.444, -3.579, 16.201], [-6.345, -5.659, 17.827], [-3.179, -3.565, 17.799], [-6.362, -1.504, 17.767], [-6.316, -9.81, 17.807], [-3.174, -7.757, 17.746], [-5.266, -7.758, 18.632], [-2.11, -5.696, 18.579], [-5.296, -3.557, 18.595], [-2.092, -1.49, 18.612], [-8.437, -9.793, 18.606], [-1.037, -3.563, 19.428], [-4.21, -1.448, 19.409], [-4.16, -9.829, 19.44], [-7.406, -7.776, 19.418], [-4.196, -5.689, 19.437], [-5.157, -7.774, 21.004], [-1.89, -5.699, 20.956], [-5.09, -3.552, 20.93], [-1.953, -1.46, 21.038], [-8.285, -9.822, 21.103]]}, "structure_relaxed_in_r2scan": {"lattice_angstrom": [[-6.377, 0.0, 0.0], [-3.188, -10.388, 0.0], [2.29, 4.569, 37.178]], "species": ["P", "P", "P", "P", "P", "Ir", "Ir", "Ir", "Ir", "Ir", "Ir", "Ir", "Ir", "Ir", "Ir", "P", "P", "Ir", "P", "P", "P", "N", "N", "Ga", "N", "Ga", "Ga", "Ga", "N", "Ga", "N", "Ga", "Ga", "N", "N", "N", "Ga", "N", "N", "Ga", "N", "Ga", "Ga", "Ga", "N", "N", "N", "N", "N", "Ga", "Ga", "Ga", "Ga", "Ga", "N", "Ga", "N", "Ga", "N", "Ga", "N", "Ga", "N", "Ga", "N", "Ga", "N", "Ga", "N", "Ga", "N", "Ga", "N", "Ga", "N", "Ga", "N", "Ga", "N", "Ga", "N", "Ga", "N", "Ga", "N", "Ga", "N", "Ga", "N", "Ga", "N", "Ga", "N", "Ga", "N", "Ga", "N", "Ga", "N", "Ga", "N", "Ga", "N", "Ga", "N", "Ga", "N", "Ga", "N", "Ga", "N", "Ga", "N", "Ga", "N", "Ga", "N", "Ga", "Ga", "Ga", "Ga", "N", "N", "N", "N", "N", "Ga", "Ga", "Ga", "N", "Ga", "N", "N", "Ga", "N", "N", "Ga", "N", "Ga", "N", "Ga", "N", "N", "Ga", "Ga", "Ga", "Ga", "N", "N", "P", "P", "P", "P", "P", "P", "Ir", "Ir", "Ir", "Ir", "Ir", "Ir", "Ir", "Ir", "Ir", "Ir", "P", "P", "P", "P", "P", "Ir", "Ir", "Ir", "Ir", "Ir", "Ir", "Ir", "Ir", "Ir", "Ir", "P", "P", "P", "P", "P", "Ir", "Ir", "Ir", "Ir", "Ir", "Ir", "Ir", "Ir", "Ir", "Ir"], "cartesian_positions_angstrom": [[-3.198, -3.979, -15.393], [-6.417, -6.119, -15.374], [-3.162, -8.107, -15.376], [-6.291, -10.289, -15.338], [-6.418, -1.916, -15.345], [-8.405, -10.11, -14.687], [-2.12, -6.117, -14.513], [-5.269, -8.233, -14.583], [-2.198, -1.931, -14.434], [-5.205, -3.853, -14.35], [-6.145, -6.113, -12.943], [-6.278, -1.548, -12.994], [-3.002, -8.331, -12.92], [-5.41, -10.153, -12.515], [-2.071, -4.438, -12.404], [-7.868, -10.191, -12.417], [-4.392, -4.585, -12.305], [-3.91, -2.38, -12.198], [-8.084, -6.79, -11.97], [-4.976, -7.867, -11.953], [-1.683, -2.129, -11.742], [-4.828, -7.238, -10.204], [-7.996, -7.014, -10.182], [-4.852, -10.305, -10.131], [-4.665, -1.966, -10.101], [-4.79, -5.223, -10.104], [-4.803, -0.039, -10.092], [-1.62, -5.004, -10.07], [-1.533, -1.927, -10.0], [-3.192, -7.797, -9.283], [-3.215, -9.732, -9.213], [-6.435, -7.782, -9.242], [-6.256, -2.595, -9.236], [-6.348, -4.543, -9.176], [-6.439, -9.713, -9.142], [-3.229, -4.552, -9.106], [-3.173, -2.605, -9.135], [-3.196, -7.161, -7.407], [-6.391, -7.141, -7.391], [-6.387, 0.003, -7.371], [-6.347, -1.954, -7.367], [-6.374, -5.188, -7.344], [-3.203, 0.008, -7.334], [-3.192, -5.207, -7.314], [-3.167, -1.943, -7.307], [-4.786, -9.744, -6.435], [-1.588, -4.55, -6.424], [-7.991, -9.742, -6.427], [-4.787, -4.554, -6.412], [-4.789, -7.794, -6.47], [-7.983, -7.792, -6.459], [-1.566, -2.591, -6.438], [-4.771, -2.594, -6.426], [-1.592, -5.194, -4.596], [-7.973, -7.149, -4.608], [-4.785, -5.198, -4.591], [-4.783, -7.154, -4.612], [-7.975, -10.385, -4.599], [-4.782, -1.952, -4.586], [-4.781, -10.385, -4.602], [-1.588, -1.953, -4.591], [-3.188, -7.789, -3.682], [-3.188, -9.746, -3.682], [-6.377, -7.789, -3.682], [-6.377, -9.746, -3.682], [-6.377, -2.595, -3.682], [-6.377, -4.552, -3.682], [-3.188, -2.595, -3.682], [-3.188, -4.552, -3.682], [-6.377, -5.192, -1.841], [-6.377, -7.148, -1.841], [-3.188, -5.192, -1.841], [-3.188, -7.148, -1.841], [-6.377, -10.386, -1.841], [-3.188, -1.955, -1.841], [-3.188, -10.386, -1.841], [-6.377, -1.955, -1.841], [-7.971, -7.789, -0.92], [-7.971, -9.746, -0.92], [-4.783, -7.789, -0.92], [-4.783, -9.746, -0.92], [-4.783, -2.595, -0.92], [-4.783, -4.552, -0.92], [-1.594, -2.595, -0.92], [-1.594, -4.552, -0.92], [-4.783, -5.192, 0.92], [-4.783, -7.148, 0.92], [-1.594, -5.192, 0.92], [-7.971, -7.148, 0.92], [-4.783, -10.386, 0.92], [-1.594, -1.955, 0.92], [-7.971, -10.386, 0.92], [-4.783, -1.955, 0.92], [-6.377, -7.789, 1.841], [-6.377, -9.746, 1.841], [-3.188, -7.789, 1.841], [-3.188, -9.746, 1.841], [-3.188, -2.595, 1.841], [-3.188, -4.552, 1.841], [-6.377, -2.595, 1.841], [-6.377, -4.552, 1.841], [-3.188, -5.192, 3.682], [-3.188, -7.148, 3.682], [-6.377, -5.192, 3.682], [-6.377, -7.148, 3.682], [-3.188, -10.386, 3.682], [-6.377, -1.955, 3.682], [-6.377, -10.386, 3.682], [-3.188, -1.955, 3.682], [-4.782, -7.786, 4.597], [-4.786, -9.743, 4.592], [-7.97, -7.789, 4.591], [-7.966, -9.745, 4.593], [-1.597, -2.597, 4.598], [-1.595, -4.553, 4.613], [-4.781, -2.603, 4.591], [-4.784, -4.559, 4.618], [-1.6, -0.002, 6.422], [-4.765, -0.009, 6.423], [-7.973, -5.194, 6.458], [-4.786, -5.199, 6.469], [-7.964, -7.147, 6.422], [-4.78, -1.963, 6.421], [-4.776, -7.151, 6.437], [-1.602, -1.96, 6.44], [-3.18, -9.735, 7.296], [-6.373, -2.622, 7.333], [-3.174, -7.78, 7.344], [-6.376, -7.79, 7.344], [-6.369, -9.752, 7.373], [-3.2, -2.599, 7.364], [-3.191, -4.555, 7.402], [-6.384, -4.569, 7.405], [-6.371, -0.046, 9.076], [-6.335, -1.977, 9.137], [-6.387, -7.145, 9.162], [-3.161, -0.018, 9.221], [-3.146, -7.125, 9.18], [-3.168, -5.178, 9.257], [-3.243, -1.956, 9.202], [-6.422, -5.198, 9.275], [-8.006, -9.782, 10.041], [-4.703, -9.733, 10.045], [-4.764, -7.741, 10.097], [-7.964, -7.768, 10.123], [-1.585, -2.388, 10.115], [-4.786, -2.655, 10.197], [-1.617, -4.418, 10.186], [-4.797, -4.667, 10.211], [-8.296, -10.225, 11.699], [-4.416, -9.876, 11.882], [-4.681, -5.266, 11.962], [-1.628, -4.135, 11.991], [-7.226, -7.566, 12.346], [-5.491, -1.92, 12.336], [-4.852, -7.61, 12.495], [-1.456, -1.741, 12.462], [-3.566, -3.576, 12.95], [-6.567, -9.736, 13.0], [-6.62, -5.502, 13.049], [-4.478, -1.476, 14.401], [-4.357, -9.803, 14.511], [-7.657, -7.673, 14.581], [-4.346, -5.752, 14.572], [-1.239, -3.476, 14.573], [-3.362, -7.769, 15.345], [-6.514, -1.475, 15.397], [-3.293, -3.575, 15.429], [-6.463, -9.823, 15.428], [-6.444, -5.632, 15.461], [-2.295, -1.465, 16.167], [-8.583, -9.814, 16.201], [-5.459, -7.726, 16.202], [-2.198, -5.592, 16.215], [-5.422, -3.593, 16.142], [-6.355, -5.639, 17.841], [-3.221, -3.549, 17.811], [-6.392, -1.537, 17.76], [-6.316, -9.792, 17.802], [-3.19, -7.723, 17.751], [-5.281, -7.725, 18.624], [-2.117, -5.658, 18.589], [-5.333, -3.552, 18.58], [-2.115, -1.488, 18.604], [-8.436, -9.785, 18.602], [-1.065, -3.557, 19.441], [-4.228, -1.405, 19.392], [-4.146, -9.824, 19.422], [-7.416, -7.777, 19.399], [-4.199, -5.662, 19.447], [-5.191, -7.748, 21.002], [-1.93, -5.729, 20.97], [-5.127, -3.517, 20.92], [-2.008, -1.45, 21.048], [-8.298, -9.825, 21.13]]}}], "notes_on_the_results": {"notes": ["the search could add or remove atoms at the chemical potentials given, as if from a reservoir, and the interface energy includes what that gained; had the two crystals been their only source, with pure elements left over, the same cells would give 1.76 J/m², or less if those elements reacted in turn"]}, "run_times": ["structure search with the learned potential PET-MAD (195 atoms): 625 s on 16 vCPUs (Intel Xeon).", "r²SCAN relaxation in our DFT code (195 atoms): 600 s on 16 vCPUs (Intel Xeon).", "r²SCAN single point in our DFT code (195 atoms): 2,004 s on 16 vCPUs (Intel Xeon)."]}